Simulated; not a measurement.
{"formula": "NiRh2Zn3", "space_group": "P-3m1", "property": "relaxed structure and formation energy", "method": {"name": "r²SCAN", "program": "dft", "known_error": "On alloys and other crystals with few anions or none in our tests, it missed measured formation enthalpies by 0.05 eV per atom and volumes by 1.5% on average. Its competing phases and elements may have used any of our builds. Put on one zero, their energies agreed within 0.13 meV per atom in nine of ten, but about one magnetic run in fifty ended in another state."}, "notes": ["A learned potential took the relaxation's first steps, and DFT finished it. No distortion of lower symmetry was looked for, except any that an order of spins or orbitals brings, so the crystal may be unstable against one.", "The hull is built from a list of measured and predicted phases of these elements, in the same method. Most of those were relaxed by a learned potential and then loosely by DFT, which in a few left the potential's cell as it was.", "In our tests the cohesive energies of 22 transition metals missed by 0.4 eV per atom on average, and a compound carries its elements' errors in proportion.", "The states at the Fermi level are averaged over about 0.1 eV.", "A label such as Rh1 counts that element's sites, in the structure's order.", "The formation energy is relative to ferromagnetic fcc Ni, fcc Rh and hcp Zn.", "Our list of phases has no other structure of this formula, so none was compared."], "values": {"formation_energy_eV_per_atom": -0.393, "energy_above_hull_meV_per_atom": 0, "cohesive_energy_eV_per_atom": 3.72, "band_gap_eV": 0.0, "states_at_fermi_level_per_eV_per_atom": 0.4, "unenhanced_sommerfeld_coefficient_mJ_per_K2_per_mol_of_atoms": 0.95, "density_g_per_cm3": 9.98, "volume_Å3_per_atom": 12.77, "magnetic_order": "none", "dimensions_of_bonding": 3, "is_polar": false, "nearest_neighbours_Å": {"Rh–Zn": 2.51, "Ni–Zn": 2.52}, "neighbours": {"Ni": "8 Zn (1 at 2.52, 1 at 2.54 and 6 at 2.55 Å) and 6 Rh at 2.93 Å", "Rh1": "8 Zn (2 at 2.52 and 6 at 2.55 Å) and 6 Ni at 2.93 Å", "Rh2": "8 Zn (6 at 2.56 and 2 at 2.58 Å) and 6 Rh at 2.97 Å", "Rh3": "8 Zn at 2.51 to 2.63 Å, 3 Ni at 2.93 Å and 3 Rh at 2.97 Å", "Zn1": "5 Rh (1 at 2.52, 3 at 2.54 and 1 at 2.58 Å), 3 Ni at 2.55 Å and 6 Zn (3 at 2.93 and 3 at 2.95 Å)", "Zn2": "1 Ni at 2.54 Å, 7 Rh (6 at 2.56 and 1 at 2.63 Å) and 6 Zn (3 at 2.95 and 3 at 2.98 Å)", "Zn3": "4 Rh (1 at 2.51 and 3 at 2.55 Å), 4 Ni (1 at 2.52 and 3 at 2.55 Å) and 6 Zn at 2.93 Å"}, "lowest_mixture_of_other_formulas": [{"formula": "NiRh5Zn6", "space_group": "Immm", "share_of_atoms": 0.5, "formation_energy_eV_per_atom": -0.414, "structure_is_from": "Alexandria"}, {"formula": "NiRhZn2", "space_group": "Fm-3m", "share_of_atoms": 0.5, "formation_energy_eV_per_atom": -0.37, "structure_is_from": "the Materials Project"}], "energy_above_that_mixture_meV_per_atom": 0}, "structure": {"cell": {"a": 4.165, "c": 10.204}, "sites": [["Ni", "2d", "1/3", "2/3", 0.1646], ["Rh", "1a", 0, 0, 0], ["Rh", "1b", 0, 0, 0.5], ["Rh", "2d", "1/3", "2/3", 0.6716], ["Zn", "2c", 0, 0, 0.2468], ["Zn", "2d", "1/3", "2/3", 0.4136], ["Zn", "2d", "1/3", "2/3", 0.918]], "relaxed_in": "r²SCAN", "before_relaxation": {"source": "a calculated one from the Alexandria database", "space_group": "P-3m1", "cell": {"a": 4.228, "c": 10.335}, "sites": [["Ni", "2d", "1/3", "2/3", 0.1646], ["Rh", "1a", 0, 0, 0], ["Rh", "1b", 0, 0, 0.5], ["Rh", "2d", "1/3", "2/3", 0.6714], ["Zn", "2c", 0, 0, 0.247], ["Zn", "2d", "1/3", "2/3", 0.4137], ["Zn", "2d", "1/3", "2/3", 0.918]]}}, "notes_on_the_results": {"notes": ["The relaxed crystal is itself among the listed phases, one from Alexandria.", "No lower state came from starting with parallel or opposed spins."]}, "run_times": {"relaxation_and_ground_state": ["The learned potential PET-OMat, first guess at the structure, which DFT may not use (12 atoms): 10 s on 4 vCPUs (AMD EPYC).", "r²SCAN single point, 8 runs (12 atoms): from 11 s (243 k-points, light settings) to 33 s (243 k-points, spin-polarised, light settings) on 4 vCPUs (AMD EPYC), summing to 2.6 min.", "r²SCAN single point, 4 runs (24 atoms, 144 k-points, spin-polarised, light settings): 19 to 36 s each on 16 vCPUs (AMD EPYC), summing to 1.8 min.", "r²SCAN relaxation (12 atoms, 243 k-points, 6 steps): 11 s on 16 vCPUs (AMD EPYC).", "r²SCAN single point with band energies (12 atoms, 400 k-points, bands at 192 k-points): 11 s on 16 vCPUs (AMD EPYC).", "Together these used 46 vCPU-minutes."]}}